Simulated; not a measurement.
{"formula": "CrPSe2S2", "space_group": "C2/m", "property": "orbital make-up of the electronic states", "method": {"name": "r²SCAN+rVV10, with Löwdin's projections of the states", "program": "our DFT code", "known_error": "In our tests on 61 crystals, our DFT code and VASP agreed within 0.05 eV on a centre and 1 point on a share nine times in ten, but another choice of orbitals often changes a share by 10 to 60% of itself, and typically moves a centre by 0.1 eV, or by 0.3 for an early metal's d and 0.7 for a metal's p."}, "notes": ["Our DFT code projects the states on free atoms' orbitals, made orthogonal by Löwdin's method, and our own script averages over energy, so counts and shares are approximate.", "A shell's centre is the mean energy of the middle 80% of its filled states, over all its element's atoms, and its marks are the means around their 10% and 90% points. Its count includes its share of the bonds, so a formally empty shell has one too.", "Energies are from the valence-band top, and states are counted down to −17 eV. A shell may have gaps between its marks, so its centre is a mean and needn't be a level. Weight in a distant band can pull a mark far out, and the centre too.", "The shares of the highest filled and the lowest empty state are means over any states that are degenerate with them. Those within 0.3 eV can differ, since a flatter band nearby can outweigh that state.", "The rest of the states lies in shells that aren't named, such as most elements' outer s, or in no orbital, as between the atoms. Most metals' empty p shells aren't projected on, so their neighbours' counts and shares take in part of that weight.", "These states are calculated without spin–orbit coupling, which would split Se 4p.", "The remaining notes are on the crystal's structure and ground state.", "Without a U, the gap in r²SCAN+rVV10 of a compound with moments on an open d shell can be several times too narrow.", "r²SCAN+rVV10 can choose the wrong magnetic order, or give one to a crystal that really has none."], "values": {"filled_shells": {"Cr 3d": {"electrons_per_atom": 4.7, "centre_eV": -1.92, "lower_mark_eV": -4.7, "upper_mark_eV": -0.6}, "P 3p": {"electrons_per_atom": 2.9, "centre_eV": null, "lower_mark_eV": null, "upper_mark_eV": -3.7}, "Se 4p": {"electrons_per_atom": 4.4, "centre_eV": -2.83, "lower_mark_eV": -6.0, "upper_mark_eV": -0.8}, "S 3p": {"electrons_per_atom": 4.5, "centre_eV": -2.69, "lower_mark_eV": -6.1, "upper_mark_eV": -0.6}}, "shares_within_0.3_eV_of_the_valence_band_top_percent": {"S 3p": 45, "Se 4p": 28, "Cr 3d": 22, "P 3p": 1, "the rest": 3}, "shares_within_0.3_eV_of_the_conduction_band_bottom_percent": {"Cr 3d": 36, "S 3p": 19, "Se 4p": 16, "P 3p": 5, "the rest": 25}, "shares_of_the_highest_filled_state_percent": {"S 3p": 64, "Cr 3d": 18, "Se 4p": 17, "the rest": 2}, "shares_of_the_lowest_empty_state_percent": {"Cr 3d": 34, "S 3p": 22, "Se 4p": 14, "P 3p": 3, "the rest": 26}}, "structure": {"cell": {"a": 11.299, "b": 7.524, "c": 6.19, "beta": 91.71}, "sites": [["Cr", "4g", 0, 0.2436, 0], ["P", "4i", 0.2017, 0, 0.8396], ["Se", "4i", 0.1282, 0, 0.172], ["Se", "4i", 0.3985, 0, 0.7896], ["S", "8j", 0.1352, 0.2276, 0.7098]], "relaxed_in": "r²SCAN+rVV10", "starting_structure": "a calculated one from the Open Quantum Materials Database"}, "ground_state": {"method": "r²SCAN+rVV10", "program": "our DFT code", "energy_above_hull_meV_per_atom": 0, "magnetic_order": "antiferromagnetic"}, "notes_on_the_results": {"notes": ["Part of P 3p lies far down, among the s bands, which pull its lower mark down to −13.3 eV, and can pull its centre too, which comes out at −7.37 eV, so neither is given as a value."]}, "run_times": {"this_property": ["Our DFT code, r²SCAN+rVV10 single point with density of states (24 atoms, 48 k-points, 405-point k-mesh for the density of states, spin-polarised): 5.0 min on 16 vCPUs (Intel Xeon)."]}}